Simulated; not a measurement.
{"formula": "NiHfCl6", "space_group": "P-31c", "property": "one free layer's structure and bands, and the energy to peel it off the crystal", "method": {"name": "r²SCAN+U+rVV10 (U = 2.4 eV on Ni), with HSE06 for the gap that is marked so", "program": "dft", "known_error": "Layers with moments or a Hubbard U are all but untested against measurement, and in our tests of r²SCAN+rVV10 on others its exfoliation energies lay within the wide scatter of measurements for three crystals and 35% under the one measurement for a fourth, the gaps of 11 monolayers were on average a fifth narrower than tunnelling spectra give on a substrate (which itself narrows them), and the ionisation energies of three dichalcogenides were within 0.15 eV of the usual values on a substrate, so that with the narrow gaps their affinities came out 0.4 to 0.6 eV too large, while wide-gap BN's ionisation energy was 1.5 eV too small. Those tests were all without HSE06."}, "notes": ["The layer's gap and levels depend on the Hubbard U, and on the program: in our tests on three such layers, two programs' gaps differed by 0.03 to 0.5 eV.", "The layer's other figures leave out spin–orbit coupling.", "The free layer keeps the order of spins that it has within the crystal, though the crystal as a whole is antiferromagnetic, and no other was tried.", "The shortest contact between the crystal's layers is Cl–Cl.", "The layer was relaxed with about 14 Å of vacuum between its images, keeping its symmetry, and wasn't tested for distortions or unstable vibrations. Its cell is converged to about 0.3% by its stress, with any steps made between relaxations in fixed cells.", "The space group and the ground state are the bulk crystal's, as are the sizes of the errors in the later notes, though their warnings about the method hold for the layer too.", "The remaining notes are on the crystal's structure and ground state.", "In our tests on five chlorides and bromides, the gap in r²SCAN with a U was up to 1.5 eV too narrow.", "r²SCAN+U+rVV10 can choose the wrong magnetic order, or give one to a crystal that really has none."], "caution": "Some of these results are doubtful; see the notes after them.", "values": {"exfoliation_energy_meV_per_Å2": 12.2, "exfoliation_energy_meV_per_atom": 50, "layer_band_gap_eV": 3.52, "layer_gap_is_direct": true, "layer_least_direct_gap_within_one_spin_eV": 3.79, "layer_valence_top_at": "K", "layer_conduction_bottom_at": "K", "layer_band_gap_hse06_eV": 4.58, "layer_band_gap_with_spin_orbit_eV": 3.51, "layer_ionisation_energy_eV": 8.09, "layer_electron_affinity_eV": 4.57, "layer_magnetic_order": "ferromagnetic", "layer_net_moment_μB_per_formula_unit": 2.0, "layer_thickness_between_outermost_nuclei_Å": 2.79, "layer_strain_when_freed_percent": 0.2, "layer_spacing_in_the_crystal_Å": 5.85, "shortest_contact_between_layers_Å": 3.65}, "structure": {"free_layer": {"layer_group_in_its_standard_setting": "p312", "cell": {"a": 6.169, "b": 6.169, "gamma": 120.0}, "columns": ["element", "x", "y", "height_Å", "moment_within_its_sphere_μB"], "atoms": [["Ni", 0.3333, 0.6667, 0.0, 1.68], ["Hf", 0.0, 0.0, 0.0, 0.0], ["Cl", 0.0235, 0.6854, -1.397, 0.04], ["Cl", 0.3146, 0.3381, -1.397, 0.04], ["Cl", 0.6619, 0.9765, -1.397, 0.04], ["Cl", 0.0235, 0.3381, 1.397, 0.04], ["Cl", 0.3146, 0.9765, 1.397, 0.04], ["Cl", 0.6619, 0.6854, 1.397, 0.04]], "relaxed_in": "r²SCAN+U+rVV10 (U = 2.4 eV on Ni)"}, "bulk_crystal": {"cell": {"a": 6.155, "c": 11.708}, "sites": [["Ni", "2a", 0, 0, 0.25], ["Hf", "2c", "1/3", "2/3", 0.25], ["Cl", "12i", 0.0165, 0.3287, 0.131]], "relaxed_in": "r²SCAN+U+rVV10 (U = 2.4 eV on Ni)", "starting_structure": "a calculated one, made by putting other elements into a structure from the Materials Project or the Crystallography Open Database and relaxing it with the learned potential PET-OMat"}}, "ground_state": {"method": "r²SCAN+U+rVV10", "program": "dft", "energy_above_hull_meV_per_atom": 0, "magnetic_order": "antiferromagnetic"}, "notes_on_the_results": {"notes": ["The edges of the layer's gap belong to opposite spins.", "Where the edges lie is less sure than the gap, since other valleys may come close.", "In HSE06, by the DFT code, at the same positions and without spin–orbit coupling, the layer's gap is 4.58 eV. The crystal's gap in HSE06 is 4.56 eV.", "In the DFT code's r²SCAN+U+rVV10, the layer's gap is 3.51 eV with spin–orbit coupling and 3.52 eV without. The run with the coupling was started with the spins along the layer's normal."]}, "run_times": {"this_property": ["r²SCAN+U+rVV10 single point, 3 runs (spin-polarised): from 17 s (8 atoms, 16 k-points, cell with vacuum) to 55 s (16 atoms, 48 k-points) on 4 vCPUs (Intel Xeon), summing to 1.8 min.", "r²SCAN+U+rVV10 single point, 5 runs (16 atoms, 48 k-points, spin-polarised): 15 to 32 s each on 16 vCPUs (Intel Xeon), summing to 2.1 min.", "r²SCAN+U+rVV10 relaxation in a fixed cell, 3 runs (8 atoms, 16 k-points, spin-polarised, cell with vacuum, 4 steps): 14 to 40 s each on 4 vCPUs (Intel Xeon), summing to 70 s.", "r²SCAN+U+rVV10 single point with band energies, 4 runs (8 atoms, 16 k-points, spin-polarised, cell with vacuum): from 12 s (bands at 18 k-points) to 19 s (bands at 15 k-points) on 16 vCPUs (Intel Xeon), summing to 57 s.", "r²SCAN+U+rVV10 single point with band energies (8 atoms, 12 k-points, bands at 11 k-points, spin-polarised, cell with vacuum): 58 s on 4 vCPUs (Intel Xeon).", "HSE06 single point with band energies, 2 runs (spin-polarised): 70 s (8 atoms, 12 k-points, bands at 4 k-points, cell with vacuum) and 1.9 min (16 atoms, 18 k-points, bands at 5 k-points) on 16 vCPUs (Intel Xeon).", "r²SCAN+U+rVV10+SOC single point with band energies (8 atoms, 12 k-points, bands at 11 k-points, cell with vacuum): 17 s on 16 vCPUs (Intel Xeon).", "Together these used 2.0 vCPU-hours."]}}